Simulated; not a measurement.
{"formula": "Ca2CuN", "space_group": "Cmcm", "property": "plasma frequency and Fermi velocity", "method": {"name": "r²SCAN", "program": "The DFT code and BoltzTraP2 26.3.1", "known_error": "In our tests on 28 metals, its plasma frequencies missed the measured ones by 13% in the median and were mostly too high, most of all in the magnets Fe and FeSn, at 1.7 and 2.6 times the measured."}, "caution": "Some of these results are doubtful; see the notes after them.", "structure": {"cell": {"a": 3.561, "b": 18.052, "c": 4.752}, "sites": [["Ca", "4c", 0, 0.1026, 0.25], ["Ca", "4c", 0, 0.2837, 0.25], ["Cu", "4c", 0, 0.4724, 0.25], ["N", "4c", 0, 0.6912, 0.25]], "relaxed_in": "r²SCAN", "starting_structure": "a calculated one from the Alexandria database"}, "values": {"plasma_frequency_eV": null, "rms_fermi_velocity_1e5_m_per_s": null, "resistivity_times_mean_free_path_1e-16_ohm_m2": null}, "ground_state": {"method": "r²SCAN", "program": "dft", "energy_above_hull_meV_per_atom": 117, "magnetic_order": "none"}, "notes_on_the_results": {"notes": ["The sums over the Fermi surface are at 300 K, without spin–orbit coupling. The plasma frequency is Drude's, unscreened. All electrons are taken to have one mean free path λ, which isn't calculated. Correlations that make electrons heavier are left out. The figures below failed a check, so they are only a guide, and aren't given as values.", "The plasma frequency is 3.26 eV along a, 2.53 along c and 0.37 along b, with a root mean square of 2.39. The root-mean-square velocity is 5.90 × 10⁵ m/s. On their own k-mesh, these sums have 0.12 states per eV and atom at the Fermi level.", "The resistivity times λ is 29.1 × 10⁻¹⁶ Ω m² along a, 51.8 along c and 1300 along b, with a harmonic mean of 55.0. A product of over 999 isn't given as a value, since it is only rough, and the k-mesh's noise can make it far too low.", "These figures aren't settled: between the two densest k-meshes that were used, the lowest, the middle and the highest plasma frequency differ by 0.10, 0.13 and 0.23 eV, and their root mean square by 6%.", "A check of the slopes at some points suggests that the interpolation makes the plasma frequency about 4% too low.", "The remaining notes are on the crystal's structure and ground state.", "The ground state's bands, in r²SCAN, touch or overlap only slightly, and that functional can close a real gap."]}, "run_times": {"this_property": ["r²SCAN single point with band energies (8 atoms, 336 k-points, bands at 98 k-points): 28 s on 4 vCPUs (Intel Xeon).", "r²SCAN single point with band energies, 17 runs (8 atoms, 336 k-points): from 6 s (bands at 320 k-points) to 66 s (bands at 1,926 k-points) on 16 vCPUs, summing to 6.0 min.", "BoltzTraP2, band interpolation and Boltzmann transport, 4 runs (8 atoms, 2 bands): from 2 s (98 irreducible k-points) to 12 s (1,592 irreducible k-points) on 4 vCPUs (AMD EPYC), summing to 20 s.", "BoltzTraP2, band interpolation and Boltzmann transport, 2 runs (8 atoms, 2 bands): 55 s (4,325 irreducible k-points) and 8.4 min (11,552 irreducible k-points) on 32 vCPUs.", "Together these used 6.6 vCPU-hours."]}}